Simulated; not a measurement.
{"formula": "RbCuMnTe2", "space_group": "I-4m2", "property": "phonon spectrum", "method": {"name": "harmonic phonons by finite displacements in r²SCAN+rVV10", "program": "The DFT code for the forces and phonopy 4.13 for the dynamical matrices, with our own scripts for the force constants, their interpolation and the sums", "known_error": "In our tests of r²SCAN on magnetic insulators, mostly with a U, the highest optical frequency at Γ, without any longitudinal shift, was typically 1% from the measured one and at worst 35% (17 crystals), and the entropy, which lacks the spins' part, up to 22% too low (4). Those tests had phonopy's usual interpolation, and not this one, which hasn't been tested against measurement. It's least sure for the softest sound waves, which it can make too stiff or too soft, and so for the displacements, above all in layers, chains or molecules."}, "notes": ["The force constants are from frozen waves at 5 distinct wavevectors, on a superlattice that is at least 8 Å across.", "Its magnetic state has less symmetry than its space group, as has any distortion that comes with it, which can split modes, and where it makes two kinds of one named point, the softer is listed.", "The LO–TO splitting is from Born charges and ε∞ found by perturbation theory with PBEsol+U, on the crystal as relaxed in PBEsol+U, with a U of 3.9 eV on Mn, so the longitudinal modes and the highest frequency are less sure than the rest.", "The optical frequencies at Γ are without the shift of the longitudinal modes.", "On a superlattice under 10 Å across the displacements may be off by 5% or more, since it has few of the long waves on which they rest.", "The sums over the modes are given whether or not the crystal survives to each temperature, and leave out anharmonicity, thermal expansion and the spins' part.", "An instability between the calculated wavevectors could be missed, as could a weak one to a uniform strain.", "The Debye temperature is that of a Debye spectrum with the same mean frequency, and can lie far from the usual one, which rests on the sound waves.", "Wavevectors q are in the reciprocal axes of the conventional cell.", "The values leave out spin–orbit coupling.", "The remaining notes are on the crystal's structure and ground state.", "Without a U, the gap in r²SCAN+rVV10 of a compound with moments on an open d shell can be several times too narrow.", "r²SCAN+rVV10 can choose the wrong magnetic order, or give one to a crystal that really has none."], "values": {"has_imaginary_modes": false, "highest_frequency_cm-1": 215, "optical_frequencies_at_gamma_cm-1": [57, 57, 70, 70, 75, 111, 114, 114, 132, 190, 190, 211], "highest_longitudinal_frequency_at_gamma_cm-1": 215, "frequencies_at_zone_boundary_cm-1": {"q = (0, 0, 1)": [29, 29, 42, 43, 46, 73, 73, 78, 112, 114, 114, 133, 190, 190, 215], "q = (1/2, 0, 1/2)": [42, 43, 51, 56, 62, 62, 86, 95, 101, 114, 124, 136, 191, 198, 206], "q = (1/2, 1/2, 0)": [51, 61, 63, 67, 70, 75, 83, 101, 102, 116, 123, 138, 191, 194, 198]}, "dispersion_cm-1": {"(ζ, 0, 0)": {"ζ = 0": [0, 0, 0, 57, 57, 70, 73, 75, 111, 114, 122, 132, 190, 204, 211], "ζ = 1/4*": [30, 34, 52, 54, 64, 67, 73, 80, 107, 114, 124, 133, 190, 201, 208], "ζ = 1/2*": [43, 44, 51, 52, 62, 66, 85, 96, 101, 114, 124, 136, 191, 198, 206], "ζ = 3/4*": [34, 36, 42, 47, 69, 73, 77, 85, 107, 114, 121, 130, 190, 198, 208], "ζ = 1": [29, 29, 42, 43, 46, 73, 73, 78, 112, 114, 114, 133, 190, 190, 215]}, "(ζ, ζ, 0)": {"ζ = 0": [0, 0, 0, 57, 57, 70, 73, 75, 111, 114, 122, 132, 190, 204, 211], "ζ = 1/8*": [23, 27, 39, 58, 64, 71, 72, 74, 106, 118, 121, 132, 191, 202, 208], "ζ = 1/4*": [41, 45, 57, 59, 74, 75, 77, 82, 101, 117, 122, 132, 192, 199, 204], "ζ = 3/8*": [48, 56, 60, 61, 72, 81, 83, 96, 100, 116, 123, 134, 191, 195, 200], "ζ = 1/2": [51, 61, 63, 67, 70, 75, 83, 101, 102, 116, 123, 138, 191, 194, 198]}, "(0, 0, ζ)": {"ζ = 0": [0, 0, 0, 57, 57, 70, 70, 90, 114, 114, 115, 132, 190, 190, 215], "ζ = 1/4*": [9, 9, 15, 55, 55, 71, 71, 89, 114, 114, 114, 132, 190, 190, 215], "ζ = 1/2*": [18, 18, 30, 51, 51, 72, 72, 85, 113, 114, 114, 133, 190, 190, 215], "ζ = 3/4*": [26, 26, 41, 46, 46, 73, 73, 81, 113, 114, 114, 133, 190, 190, 215], "ζ = 1": [29, 29, 42, 43, 46, 73, 73, 78, 112, 114, 114, 133, 190, 190, 215]}}, "density_of_states": {"bin_width_cm-1": 20, "percent_of_modes": [0, 5, 19, 20, 10, 13, 13, 0, 0, 13, 7]}, "mean_frequency_cm-1": 105, "mean_frequency_by_element_cm-1": {"Rb": 69, "Cu": 92, "Mn": 160, "Te": 101}, "debye_temperature_of_the_mean_frequency_K": 201, "widest_gap_cm-1": 52, "branch_groups": [{"branches": 12, "range_cm-1": [0, 138], "kinetic_energy_percent": {"Te": 43, "Rb": 25, "Cu": 25}}, {"branches": 3, "range_cm-1": [190, 215], "kinetic_energy_percent": {"Mn": 70, "Te": 28}}], "zero_point_energy_meV_per_atom": 19.4, "vibrational_free_energy_meV_per_atom": {"50 K": 18, "100 K": 10, "200 K": -20, "298 K": -62, "600 K": -235, "1000 K": -525}, "vibrational_entropy_J_per_K_mol_atoms": {"50 K": 9.0, "100 K": 20.8, "200 K": 36.2, "298 K": 45.8, "600 K": 63.0, "1000 K": 75.7}, "isochoric_heat_capacity_J_per_K_mol_atoms": {"50 K": 13.4, "100 K": 20.3, "200 K": 23.5, "298 K": 24.3, "600 K": 24.8, "1000 K": 24.9}, "isochoric_specific_heat_at_298_K_J_per_g_K": 0.265, "mean_on_site_force_constant_N_per_m": {"Rb": 25, "Cu": 35, "Mn": 94, "Te": 97}, "rms_displacement_along_one_axis_at_298_K_Å": {"Rb": 0.151, "Cu": 0.155, "Mn": 0.125, "Te": 0.12}, "rms_displacement_along_one_axis_at_0_K_Å": {"Rb": 0.055, "Cu": 0.059, "Mn": 0.051, "Te": 0.042}, "rms_displacement_by_axis_at_298_K_Å": {"Rb": {"c": 0.163, "perpendicular to c": 0.144}, "Cu": {"c": 0.161, "perpendicular to c": 0.152}, "Mn": {"c": 0.128, "perpendicular to c": 0.123}, "Te": {"c": 0.12, "perpendicular to c": 0.119}}}, "structure": {"cell": {"a": 4.301, "c": 15.149}, "sites": [["Rb", "2a", 0, 0, 0], ["Cu", "2c", 0, 0.5, 0.25], ["Mn", "2d", 0, 0.5, 0.75], ["Te", "4e", 0, 0, 0.3567]], "relaxed_in": "r²SCAN+rVV10", "starting_structure": "a calculated one, made by putting other elements into a structure from the Materials Project or the Crystallography Open Database and relaxing it with the learned potential PET-OMat"}, "ground_state": {"method": "r²SCAN+rVV10", "program": "dft", "energy_above_hull_meV_per_atom": 0, "magnetic_order": "antiferromagnetic"}, "notes_on_the_results": {"notes": ["For the interpolation, each force constant, apart from the dipoles' part, which is summed by Ewald's method, is shared among its pair's periodic images, with weights that fall as the seventh power of their distance, and the shares are then adjusted to meet Born and Huang's conditions of rotational invariance and zero stress. That leaves the modes at the superlattice's own wavevectors as they were calculated.", "The zone's boundary is listed only where a wave doubles the cell. The softest mode there has 64% of its kinetic energy on Te, 22% on Cu and 13% on Mn, and moves the atoms mostly perpendicular to c. Cu moves furthest.", "The forces are those of its calculated antiferromagnetic order at 0 K.", "The dispersion's lines are in the reciprocal axes of the conventional cell, and run from Γ up to the wave that doubles the primitive cell. A point with * is interpolated, which is least sure for the lowest branches, and can make a real mode imaginary, or an imaginary one real. At ζ = 0 the longitudinal modes have their shift for that direction. On a superlattice under 10 Å across, a low mode with * can be off by half or more, as one was in our test of HfVGe. The moments make some equivalent directions unlike. Each line is only one of those, and its indices don't say which."]}, "run_times": {"this_property": ["r²SCAN+rVV10 single point (10 atoms, 96 k-points, spin-polarised): 98 s on 4 vCPUs (Intel Xeon).", "r²SCAN+rVV10 single point, 40 runs (spin-polarised): from 12 s (10 atoms, 96 k-points) to 3.3 min (20 atoms, 48 k-points) on 16 vCPUs, summing to 40 min.", "PBEsol+U single point, 2 runs (10 atoms, spin-polarised): 23 s (36 k-points) and 67 s (144 k-points) on 4 vCPUs (Intel Xeon).", "PBEsol+U relaxation (10 atoms, 36 k-points, spin-polarised, 4 steps): 47 s on 4 vCPUs (Intel Xeon).", "PBEsol+U single point with band energies, 2 runs (10 atoms, 144 k-points, spin-polarised): 29 s (bands at 45 k-points) and 49 s (bands at 63 k-points) on 16 vCPUs (Intel Xeon).", "PBEsol+U DFPT permittivity and Born charges with their ground state (10 atoms, 75 k-points, further k-points of its own for the field's response, spin-polarised): 3.0 min on 16 vCPUs (Intel Xeon).", "phonopy, phonon spectrum and thermal properties from given force constants (5 atoms): 2 s on 4 vCPUs (Intel Xeon).", "phonopy, phonon spectrum and thermal properties from given force constants (5 atoms): 2 s on 1 vCPU (Intel Xeon).", "phonopy, phonon density of states from given force constants (5 atoms): 1 s on 1 vCPU (Intel Xeon).", "phonopy, phonon dispersion from given force constants (5 atoms): 1 s on 1 vCPU (Intel Xeon).", "Together these used 12 vCPU-hours."]}}